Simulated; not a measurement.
{"formula": "Rb2CeTbSe4", "space_group": "P2/m", "property": "magnetic ground state among collinear orders", "method": {"name": "r²SCAN+rVV10", "program": "our DFT code", "known_error": "On compounds of Ce, Yb and the actinides in our tests, it told rightly whether a magnet has a net moment or is an antiferromagnet in 29 of 41, and gave moments to 30 of 43 that have no magnetic order. Its competing phases and elements may have used any of our builds. Put on one zero, their energies agreed within 0.13 meV per atom in nine of ten, but about one magnetic run in fifty ended in another state."}, "notes": ["The moments are spins alone, and a site's is that within a sphere whose radius is about 0.4 of its atom's shortest bond.", "Tb is calculated as trivalent, with its 4f electrons held in the core, so their moment and levels are left out. Its PAW file is pslibrary's, regenerated with an added f projector that was set by agreement with VASP.", "r²SCAN leaves the 4f electron of trivalent Ce at the Fermi level, which can make an insulator a metal. A partly filled 4f shell has several states in r²SCAN, and a calculation can end in one that is up to 0.1 eV per atom above the lowest.", "The moment on Ce is the spin alone, without the orbital moment, which opposes the spin and is usually larger."], "caution": "Some of these results are doubtful; see the notes after them.", "values": {"magnetic_order_without_the_4f_moments_of_Tb": "ferromagnetic", "kind_of_order_is_decided_in_this_method": false, "net_moment_without_the_4f_moments_of_Tb_μB_per_formula_unit": 1.0, "magnetisation_without_the_4f_moments_of_Tb_T": 0.046, "site_moments_without_the_4f_moments_of_Tb_μB": {"Ce": 1.01}, "list_of_orders": [{"order": "spins opposed in all of the Ce–Ce pairs at 4.28 Å, all at 7.47 Å and all at 8.27 Å", "energy_meV_per_magnetic_atom": -196}, {"order": "spins opposed in all of the Ce–Ce pairs at 4.28 Å, none at 7.47 Å and none at 8.27 Å", "energy_meV_per_magnetic_atom": -0.3}, {"order": "spins opposed in all of the Ce–Ce pairs at 4.28 Å, none at 7.47 Å and all at 8.27 Å", "energy_meV_per_magnetic_atom": -0.3}, {"order": "spins opposed in all of the Ce–Ce pairs at 4.28 Å, all at 7.47 Å and none at 8.27 Å", "energy_meV_per_magnetic_atom": -0.1}, {"order": "parallel spins", "energy_meV_per_magnetic_atom": 0}]}, "structure": {"cell": {"a": 7.453, "b": 4.297, "c": 8.269, "beta": 107.41}, "sites": [["Rb", "1a", 0, 0, 0], ["Rb", "1e", 0.5, 0.5, 0], ["Ce", "1f", 0, 0.5, 0.5], ["Tb", "1g", 0.5, 0, 0.5], ["Se", "2m", 0.2422, 0, 0.7019], ["Se", "2n", 0.2749, 0.5, 0.3011]], "relaxed_in": "r²SCAN+rVV10", "starting_structure": "a calculated one from the Alexandria database"}, "ground_state": {"method": "r²SCAN+rVV10", "program": "our DFT code", "energy_above_hull_meV_per_atom": 5}, "notes_on_the_results": {"notes": ["By their coarse meshes of k-points, the list's energies can be several meV off.", "The magnetic order is undecided, since the lowest states are too close to rank with confidence. One of them has opposed spins and no net moment, and the values are for another.", "No state is clearly lower than this one, of those found from nine collinear starts. The list's distances and energies, per Ce, are from rougher runs with fewer k-points, on the structure relaxed from parallel spins. With the two compared states relaxed and with the full k-points, the best other state lies 0.1 meV per Ce lower. That is so slight that parallel spins are shown by convention. The list leaves out further states, from −0.1 up.", "The rougher runs and the final ones disagree by far more than their k-points explain, so they probably reached different fillings of the orbitals. So the differences from parallel spins in the list aren't couplings of the spins, and the order is in doubt.", "Beside the open 4f shell of trivalent Ce, the gap in r²SCAN+rVV10 usually opens at the 4f levels, and one of this size was typically a third of HSE06's in our tests."]}}